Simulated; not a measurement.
{"formula": "Sr2YInS5", "space_group": "Cmc2_1", "property": "surface energy and band edges", "of": {"face": "(0 1 0)", "termination": "S, with In at 0.62 Å beneath it as cut"}, "method": {"name": "r²SCAN on a slab, with HSE06 for the band edges that are marked so", "program": "dft", "known_error": "In our tests on ten faces, ionisation energies were on average 0.4 eV off in HSE06 and 0.8 in r²SCAN, and up to 1.1 and 1.7 too low (MgO), and seven faces' affinities 0.3 and 0.4 eV off on average, and up to 0.9 and 1.2; the surface energy is untested."}, "notes": ["The band edges are the crystal's own, and leave out the face's states in the gap.", "The cut isn't flat, but goes round some atoms.", "The cut breaks 11.7 Sr–S (3.05 to 3.26 Å) and 3.9 In–S (2.79 Å) bonds per nm², for the two new faces together.", "The slab is bare and stoichiometric. A learned potential (PET-OMat) chose its cut and starting positions, from which r²SCAN relaxed it, with its middle held. A reconstruction may have been missed.", "The remaining notes are on the crystal's structure and ground state.", "The gap in r²SCAN is typically 20 to 30% too narrow, by our tests."], "structure": {"cell": {"a": 4.039, "b": 17.176, "c": 12.698}, "sites": [["Sr", "4a", 0, 0.1121, 0], ["Sr", "4a", 0, 0.1388, 0.3823], ["Y", "4a", 0, 0.2134, 0.6734], ["In", "4a", 0, 0.4722, 0.2364], ["S", "4a", 0, 0.052, 0.6291], ["S", "4a", 0, 0.2846, 0.0284], ["S", "4a", 0, 0.3162, 0.3161], ["S", "4a", 0, 0.3691, 0.6879], ["S", "4a", 0, 0.4918, 0.9191]], "relaxed_in": "r²SCAN", "starting_structure": "a calculated one from the Alexandria database", "slab": {"atoms": 54, "thickness_A": 25.8, "surface_cell": {"a": 4.04, "b": 12.7, "gamma": 90.0}}}, "values": {"surface_energy_J_per_m2": 0.43, "ionisation_energy_eV": 6.42, "electron_affinity_eV": 4.12, "ionisation_energy_hse06_eV": 6.78, "electron_affinity_hse06_eV": 3.94, "gap_at_face_eV": 1.76, "filled_surface_states_above_valence_top_eV": 0.54, "tensile_surface_stress_averaged_over_directions_N_per_m": 0.3, "outer_atoms_move_out_from_slab_middle_A": {"S": -0.07}}, "ground_state": {"method": "r²SCAN", "program": "dft", "energy_above_hull_meV_per_atom": 14, "magnetic_order": "none"}, "run_times": {"this_property": ["The learned potential PET-OMat, first guess at the structure, which DFT may not use (18 atoms): 9 s on 4 vCPUs (Intel Xeon).", "The learned potential PET-OMat, screening and relaxations of candidate slabs, 5 runs (at most 128 atoms): from 36 s (1 face) to 5.8 min (14 faces) on 16 vCPUs, summing to 12 min.", "r²SCAN relaxation in a fixed cell, 6 runs (cell with vacuum): from 29 s (36 atoms, 8 k-points, 7 steps) to 2.2 min (162 atoms, 2 k-points, 6 steps) on 16 vCPUs (AMD EPYC), summing to 6.8 min.", "r²SCAN single point, 7 runs: from 18 s (18 atoms, 48 k-points) to 64 s (36 atoms, 10 k-points, cell with vacuum) on 4 vCPUs (AMD EPYC), summing to 3.3 min.", "r²SCAN single point, 21 runs: from 16 s (108 atoms, 1 k-point, cell with vacuum) to 6.2 min (90 atoms, 42 k-points, cell with vacuum) on 16 vCPUs (AMD EPYC), summing to 37 min.", "r²SCAN single point (180 atoms, 21 k-points, cell with vacuum): 13 min on 32 vCPUs (Intel Xeon).", "r²SCAN single point with band energies, 3 runs (cell with vacuum): from 66 s (54 atoms, 10 k-points, bands at 21 k-points) to 9.4 min (162 atoms, 4 k-points, bands at 12 k-points) on 16 vCPUs (AMD EPYC), summing to 17 min.", "r²SCAN single point with band energies, 2 runs (18 atoms, bands at 1 k-point): 16 s (20 k-points) and 19 s (24 k-points) on 4 vCPUs (AMD EPYC).", "HSE06 single point, 4 runs: from 21 s (18 atoms, 24 k-points) to 92 s (108 atoms, 1 k-point, cell with vacuum) on 16 vCPUs (AMD EPYC), summing to 3.8 min.", "Together these used 28 vCPU-hours.", "These runs were for 8 cuts of its faces together."]}}